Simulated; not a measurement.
{"formula": "TiVCo2", "space_group": "P4/mmm", "property": "orbital make-up of the electronic states", "method": {"name": "r²SCAN, with Löwdin's projections of the states", "program": "our DFT code", "known_error": "In our tests on 61 crystals, our DFT code and VASP agreed within 0.05 eV on a centre and 1 point on a share nine times in ten, but another choice of orbitals often changes a share by 10 to 60% of itself, and typically moves a centre by 0.1 eV, or by 0.3 for an early metal's d and 0.7 for a metal's p."}, "notes": ["Our DFT code projects the states on free atoms' orbitals, made orthogonal by Löwdin's method, and our own script averages over energy, so counts and shares are approximate.", "A shell's centre is the mean energy of the middle 80% of its filled states, over all its element's atoms, and its marks are the means around their 10% and 90% points. Its count includes its share of the bonds, so a formally empty shell has one too.", "Energies are from the Fermi level, and states are counted down to −12 eV, or −17 for Ti 3d and V 3d. A shell may have gaps between its marks, so its centre is a mean and needn't be a level. Weight in a distant band can pull a mark far out, and the centre too.", "Densities of states are of both spins, and are converged to about 5%, except beside narrow peaks and in dips. Those at the Fermi level are averaged over about 0.1 eV, so beside a steep edge they take in its tail.", "The rest of the states lies in shells that aren't named, such as most elements' outer s, or in no orbital, as between the atoms. Most metals' empty p shells aren't projected on, so their neighbours' counts and shares take in part of that weight.", "The remaining notes are on the crystal's structure and ground state.", "r²SCAN puts the magnetic metals Cr, Fe and Co too low in energy beside many of their compounds, so one that has been made can seem unstable, most of all where that element is among its competing phases.", "r²SCAN can give a metal moments that are too large, or that the real one lacks, and can choose the wrong order."], "caution": "The crystal's structure or ground state is in some doubt; see the notes after the results.", "values": {"filled_shells": {"Ti 3d": {"electrons_per_atom": 3.0, "centre_eV": -2.31, "lower_mark_eV": -4.2, "upper_mark_eV": -0.6}, "V 3d": {"electrons_per_atom": 4.0, "centre_eV": -1.87, "lower_mark_eV": -4.1, "upper_mark_eV": -0.3}, "Co 3d": {"electrons_per_atom": 7.8, "centre_eV": -2.52, "lower_mark_eV": -4.0, "upper_mark_eV": -1.2}}, "states_at_the_fermi_level_per_eV_per_atom": 0.54, "mean_states_per_eV_per_atom_in_ranges_from_the_fermi_level": {"−1.5 to 0 eV": 1.04, "−0.3 to 0 eV": 0.67, "0 to 0.3 eV": 0.46, "0 to 1.5 eV": 1.09}, "shares_at_the_fermi_level_percent": {"V 3d": 41, "Ti 3d": 25, "Co 3d": 18, "the rest": 16}, "states_at_the_fermi_level_per_eV_per_atom_of_its_element": {"Ti 3d": 0.54, "V 3d": 0.9, "Co 3d": 0.19}}, "structure": {"cell": {"a": 2.948, "c": 5.836}, "sites": [["Ti", "1a", 0, 0, 0], ["V", "1b", 0, 0, 0.5], ["Co", "2h", 0.5, 0.5, 0.2546]], "relaxed_in": "r²SCAN", "starting_structure": "a calculated one from the Alexandria database"}, "ground_state": {"method": "r²SCAN", "program": "our DFT code", "energy_above_hull_meV_per_atom": 10, "magnetic_order": "ferromagnetic"}, "notes_on_the_results": {"notes": ["Within 1.5 eV of the Fermi level the density of states, per eV and atom and averaged over about 0.1 eV, is highest (2.67) at the upper end of that range. Within 1.5 eV of the Fermi level it is lowest (0.43) at +0.20 eV.", "The remaining notes are on the crystal's structure and ground state.", "The crystal's relaxation moved far from the starting structure."]}, "run_times": {"this_property": ["Our DFT code, r²SCAN single point with density of states (4 atoms, 864 k-points, 5,324-point k-mesh for the density of states, spin-polarised): 54 s on 4 vCPUs (AMD EPYC)."]}}